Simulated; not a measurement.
{"material": "amorphous La₀.₈Y₀.₂O₁.₅ on monolayer MoS₂", "family": "amorphous insulators on monolayer channels", "design": {"channel": "MoS2", "host": "La", "guest": "Y", "share": 0.2, "nitrogen": 0}, "what": "one cell of amorphous La₀.₈Y₀.₂O₁.₅", "formula": "La29Y7O54", "method": "Quenched from the melt with the learned potential PET-MAD, which also gave the vibrations, and relaxed with its cell in r²SCAN (our DFT code). The gap with vibrations is from one snapshot, so its difference from the gap at rest is noisy. A gap is at Γ. It passes over one filled level for every 20 anions, and up to as many empty ones that are spread over fewer than ten atoms. The optical permittivity is from r²SCAN in VASP.", "check_against_measurements": {"summary": "This method failed its check, against 20 barriers for holes by photoemission on MoS₂ and WS₂ of one or more layers. A change of insulator was 1.31 eV off (root mean square), where 0.5 was allowed and predicting no change gives 1.28. The values were 1.0 eV off, and the worst, one each of TiO₂ and ZnO, 2.5 eV. Three changes of channel on silica were 0.95 eV off, against 0.57. Six conduction edges by internal photoemission were from 0.4 eV too low to 1.4 eV too high. These figures are from before hydrogen was tethered to the anions in the melt. The channel's gap, which the barrier for electrons subtracts, is unchecked, as are the density, the permittivity and the bonds.", "properties": {}}, "caveats": ["By our own rule, a cell is partly crystallised if its cations' strongest Bragg peak is over half a perfect crystal's. Glassy ones have 0.15 to 0.4 of it, and some lie between.", "The hybrid's gaps of these glasses can miss those of real films by about 2 eV either way. Silica's is 9.9 eV against a measured 8.9 (Afanas'ev and Stesmans, 2000)."], "quench_ps": 13.8, "partly_crystallised": true, "density_g_cm3": 6.034, "optical_permittivity_zz": 4.222, "gap_ev": {"r2scan": 3.674, "hse06": 4.633, "dielectric_dependent_pbe0": 5.256, "dielectric_dependent_pbe0_with_vibrations": 4.887}, "cations": {"La": {"anions_around": 6.207, "median_bond_angstrom": 2.46}, "Y": {"anions_around": 5.857, "median_bond_angstrom": 2.282}}, "largest_force_left_ev_angstrom": 0.035, "structure_from_learned_potential": {"lattice_angstrom": [[11.491, 0.0, 0.0], [0.0, 11.491, 0.0], [0.0, 0.0, 11.491]], "sites_fractional": [["O", 0.9086, 0.2565, 0.1997], ["La", 0.4606, 0.8218, 0.7878], ["O", 0.0124, 0.5137, 0.9969], ["O", 0.7759, 0.8564, 0.6276], ["La", 0.6438, 0.6001, 0.9631], ["Y", 0.6544, 0.9994, 0.642], ["O", 0.3955, 0.5371, 0.9709], ["O", 0.4436, 0.1151, 0.336], ["La", 0.1321, 0.0001, 0.4414], ["Y", 0.9053, 0.7896, 0.7493], ["La", 0.7904, 0.3124, 0.0314], ["La", 0.705, 0.2938, 0.7331], ["O", 0.5358, 0.8373, 0.5942], ["O", 0.7243, 0.7655, 0.1146], ["La", 0.9845, 0.0674, 0.1767], ["La", 0.901, 0.6823, 0.0764], ["O", 0.6555, 0.967, 0.4117], ["La", 0.958, 0.1012, 0.7933], ["O", 0.5462, 0.6218, 0.7558], ["O", 0.1457, 0.204, 0.7497], ["O", 0.0311, 0.8962, 0.299], ["O", 0.2712, 0.7597, 0.8292], ["La", 0.6354, 0.7636, 0.29], ["O", 0.5472, 0.5876, 0.1686], ["O", 0.2737, 0.8838, 0.1032], ["La", 0.4668, 0.2633, 0.4975], ["La", 0.6689, 0.4617, 0.2928], ["O", 0.5451, 0.0375, 0.0936], ["O", 0.2832, 0.9051, 0.5492], ["Y", 0.1699, 0.7674, 0.6509], ["O", 0.3596, 0.4288, 0.5745], ["La", 0.3535, 0.5735, 0.4172], ["La", 0.6653, 0.674, 0.5893], ["O", 0.7352, 0.4369, 0.8671], ["La", 0.1549, 0.3639, 0.612], ["O", 0.9455, 0.3706, 0.6312], ["O", 0.207, 0.4363, 0.8087], ["La", 0.4967, 0.1406, 0.9198], ["O", 0.0818, 0.0794, 0.9873], ["O", 0.6087, 0.3132, 0.1488], ["O", 0.9598, 0.0974, 0.4123], ["O", 0.1922, 0.0792, 0.2641], ["Y", 0.1778, 0.9169, 0.9325], ["La", 0.4149, 0.402, 0.1235], ["O", 0.0555, 0.6652, 0.7741], ["O", 0.5614, 0.6074, 0.4213], ["O", 0.6993, 0.1865, 0.8971], ["O", 0.0127, 0.8211, 0.5514], ["O", 0.8538, 0.4607, 0.3754], ["La", 0.1811, 0.6025, 0.9307], ["O", 0.3983, 0.3913, 0.3291], ["La", 0.9254, 0.4983, 0.8001], ["La", 0.4123, 0.7298, 0.1059], ["O", 0.187, 0.3713, 0.1373], ["O", 0.817, 0.6785, 0.8864], ["O", 0.0851, 0.3744, 0.4032], ["O", 0.1108, 0.9476, 0.747], ["O", 0.4476, 0.8561, 0.281], ["O", 0.8736, 0.937, 0.8717], ["La", 0.2287, 0.2696, 0.3131], ["La", 0.8574, 0.9108, 0.4439], ["O", 0.7922, 0.7237, 0.4066], ["O", 0.3556, 0.2076, 0.0604], ["La", 0.6442, 0.1252, 0.2593], ["La", 0.4126, 0.4706, 0.7679], ["La", 0.9668, 0.6097, 0.4687], ["La", 0.7051, 0.9313, 0.9909], ["O", 0.0116, 0.639, 0.2568], ["La", 0.1474, 0.277, 0.9509], ["O", 0.5035, 0.2916, 0.7538], ["O", 0.8517, 0.6163, 0.6419], ["O", 0.7954, 0.1359, 0.6433], ["La", 0.2799, 0.0715, 0.6879], ["O", 0.2819, 0.6382, 0.2322], ["O", 0.4816, 0.0846, 0.5922], ["Y", 0.3652, 0.0365, 0.1728], ["O", 0.5462, 0.7797, 0.9604], ["O", 0.6625, 0.2822, 0.4224], ["O", 0.7914, 0.0191, 0.1645], ["O", 0.9483, 0.2831, 0.8953], ["La", 0.8806, 0.2775, 0.4605], ["O", 0.2454, 0.1926, 0.5119], ["La", 0.0005, 0.4419, 0.2097], ["O", 0.793, 0.5027, 0.1236], ["O", 0.1817, 0.6177, 0.5285], ["Y", 0.4566, 0.9465, 0.4538], ["O", 0.5911, 0.9784, 0.8173], ["O", 0.0841, 0.7675, 0.0317], ["Y", 0.1435, 0.7696, 0.2134], ["O", 0.3429, 0.0071, 0.8668]]}, "structure_after_r2scan": {"lattice_angstrom": [[11.796, -0.036, 0.158], [-0.036, 11.496, 0.218], [0.158, 0.218, 11.197]], "sites_fractional": [["O", 0.9285, 0.2574, 0.2225], ["La", 0.4657, 0.8156, 0.798], ["O", 0.0098, 0.5254, 0.0011], ["O", 0.777, 0.8605, 0.6306], ["La", 0.6473, 0.59, 0.9663], ["Y", 0.6522, 0.0004, 0.6225], ["O", 0.402, 0.5485, 0.9691], ["O", 0.4208, 0.0808, 0.3201], ["La", 0.1486, 0.0156, 0.4151], ["Y", 0.9092, 0.7896, 0.7477], ["La", 0.7807, 0.2902, 0.0364], ["La", 0.7161, 0.2998, 0.7194], ["O", 0.535, 0.8304, 0.6005], ["O", 0.7578, 0.8167, 0.1424], ["La", 0.979, 0.0733, 0.1637], ["La", 0.9034, 0.7034, 0.073], ["O", 0.6512, 0.9574, 0.4035], ["La", 0.9637, 0.1035, 0.7981], ["O", 0.5518, 0.6163, 0.7644], ["O", 0.1463, 0.2022, 0.7518], ["O", 0.0382, 0.906, 0.2877], ["O", 0.2729, 0.7569, 0.8246], ["La", 0.6455, 0.7522, 0.2985], ["O", 0.5527, 0.5907, 0.1739], ["O", 0.2752, 0.8877, 0.1199], ["La", 0.4548, 0.2654, 0.504], ["La", 0.665, 0.451, 0.3009], ["O", 0.5268, 0.0375, 0.0825], ["O", 0.2756, 0.9054, 0.5391], ["Y", 0.1683, 0.7632, 0.6462], ["O", 0.3509, 0.4323, 0.5792], ["La", 0.3661, 0.5852, 0.412], ["La", 0.6721, 0.6726, 0.5984], ["O", 0.7392, 0.4278, 0.8708], ["La", 0.1538, 0.3672, 0.6199], ["O", 0.9411, 0.3602, 0.6457], ["O", 0.2122, 0.4341, 0.8167], ["La", 0.4973, 0.1395, 0.8912], ["O", 0.0912, 0.0683, 0.9863], ["O", 0.6005, 0.3143, 0.1468], ["O", 0.9747, 0.0892, 0.4319], ["O", 0.1786, 0.1216, 0.2339], ["Y", 0.1789, 0.908, 0.9327], ["La", 0.4144, 0.4094, 0.1197], ["O", 0.0553, 0.6628, 0.7772], ["O", 0.5737, 0.5808, 0.4416], ["O", 0.6985, 0.1806, 0.8858], ["O", 0.0075, 0.8091, 0.5553], ["O", 0.8437, 0.4536, 0.3842], ["La", 0.1875, 0.5952, 0.9451], ["O", 0.391, 0.3911, 0.3292], ["La", 0.9265, 0.4972, 0.8139], ["La", 0.42, 0.7398, 0.1181], ["O", 0.1927, 0.3941, 0.1216], ["O", 0.8162, 0.6781, 0.8924], ["O", 0.07, 0.3913, 0.4182], ["O", 0.1092, 0.9434, 0.7468], ["O", 0.4469, 0.7866, 0.325], ["O", 0.8845, 0.9316, 0.8829], ["La", 0.2067, 0.3034, 0.3124], ["La", 0.8714, 0.9016, 0.4427], ["O", 0.7963, 0.7175, 0.4167], ["O", 0.3562, 0.2271, 0.0236], ["La", 0.6188, 0.1193, 0.2567], ["La", 0.416, 0.4703, 0.7664], ["La", 0.964, 0.5943, 0.475], ["La", 0.7054, 0.9478, 0.9837], ["O", 0.0051, 0.6419, 0.263], ["La", 0.1581, 0.2714, 0.9571], ["O", 0.5145, 0.2976, 0.7288], ["O", 0.8516, 0.6123, 0.6522], ["O", 0.791, 0.137, 0.6318], ["La", 0.2705, 0.0624, 0.682], ["O", 0.281, 0.628, 0.2161], ["O", 0.4703, 0.0756, 0.5889], ["Y", 0.3448, 0.0614, 0.1442], ["O", 0.5653, 0.7785, 0.9722], ["O", 0.6459, 0.2662, 0.4178], ["O", 0.779, 0.0874, 0.1272], ["O", 0.9529, 0.2663, 0.9234], ["La", 0.8854, 0.2667, 0.4604], ["O", 0.244, 0.2025, 0.5068], ["La", 0.9805, 0.45, 0.1999], ["O", 0.7923, 0.5085, 0.1265], ["O", 0.1903, 0.6281, 0.5136], ["Y", 0.4493, 0.9291, 0.4536], ["O", 0.5905, 0.9774, 0.8062], ["O", 0.0945, 0.7633, 0.0405], ["Y", 0.1457, 0.7601, 0.2251], ["O", 0.3411, 0.0024, 0.867]]}, "run_times": ["r²SCAN and HSE06 on the channel in our DFT code, 2 runs (3 to 12 atoms): 8 to 30 s each on 16 vCPUs (AMD EPYC, Intel Xeon).", "melt, quench and vibrations of the glass with PET-MAD, 6 runs (90 atoms): 1,531 to 1,682 s each on 4 vCPUs (AMD EPYC).", "r²SCAN relaxation of the glass in our DFT code, 6 runs (90 atoms): 115 to 492 s each on 16 vCPUs (AMD EPYC).", "levels of the glass in our DFT code, once with HSE06 and twice with dielectric-dependent PBE0, 6 runs (90 atoms): 257 to 524 s each on 16 vCPUs (AMD EPYC, Intel Xeon).", "melt and quench of the film with PET-MAD, 16 runs (112 atoms): 1,312 to 1,996 s each on 4 vCPUs (AMD EPYC).", "relaxation of the sheet on the film with PET-MAD and D3, 16 runs (148 atoms): 365 to 555 s each on 4 vCPUs (AMD EPYC).", "r²SCAN+rVV10 relaxation of the stack in our DFT code, 16 runs (148 atoms): 80 to 166 s each on 16 vCPUs (AMD EPYC, Intel Xeon)."]}